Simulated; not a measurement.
{"series": "Guests put into the same voids of amorphous Ta₃₆Si₁₄N₅₀, in which only the guest changes", "guest": "B", "host": "amorphous Ta₃₆Si₁₄N₅₀", "what": "One extra B atom, put in turn into each cell's roomiest void and the roomiest that lies 4.5 Å or more from that, and the lowest way that was found out of the place in which it comes to rest. That can be the site of a host atom, which it has pushed away. These are single hops, often uphill or with neighbours moving too, and not a path across the film.", "method": "Plane-wave PAW DFT in our DFT code, in neutral cells at the host's own lattice, with a Gaussian smearing of 0.1 eV and no vibrational terms. r²SCAN relaxed the atoms to about 0.025 eV/Å, and ran climbing-image elastic bands to 0.06, at the one k-point (¼, ¼, ¼) and without the program's default test that a top has only one unstable direction. Its energies are single points with a search for lower electronic states, on a shifted 2×2×2 mesh, with a smooth cutoff centred on 510 eV, and are extrapolated to no smearing. PBEsol and RPBE have the same structures, scaled to the host's volume in that functional, with no relaxation or search of their own, so a very low barrier can come out negative. They start from r²SCAN's state, or for a foreign guest from V to Ni afresh, with a moment on it.", "search": "The learned potential PET-MAD-S 1.6 let the guest fall, up to six times, to any lower state that it found within 2 Å or behind a barrier under 0.3 eV. It then pulled it in up to 16 directions until it rested in a well 2 Å or more away, and relaxed up to six of those paths. r²SCAN ran up to four of the lowest. From r²SCAN's start, another learned potential then made bands to up to 32 points around the guest, and r²SCAN ran up to three of the lowest. Where r²SCAN met a lower start, both searches proposed again from there, for up to six rounds in all. r²SCAN's lowest band from the last start that moves the guest 1.8 Å or more is given, with any that ends in a well preferred.", "definitions": "The solution energy is the cell's with the guest, less the host's and that of an atom of the guest's element. Where the host relaxed to a lower state once the guest was taken out, that state is the reference (host_settled_by_eV). The barrier is the path's top over its start, and the top over the element is the sum of those two. Any settling of the glass along the path counts in its top and end. Where the guest's resting place includes the chief moves of a still lower state, which the same cell reached once a guest was taken out in another run, that one is the reference (host_settled_in_another_run_by_eV). An element's reference is its crystal, relaxed in each functional: α-rhombohedral B. A rate is (kT/h) exp(−barrier/kT), with that prefactor assumed, for a guest that is already at the start. It ignores the hop back, and so is no rate of diffusion. Neighbours lie within 0.45 Å of the sum of the two covalent radii. Charges and volumes are Bader's, and are null where the program warned of unstable basins at or beside the guest, and for Be, whose charges proved erratic. Moments are Hirshfeld's, and in a host that is otherwise no magnet a small one on the cell alone may be an artefact. atoms_near lists those within 3.6 Å of the guest, by their x, y and z from it in Å. band is at the one k-point, and gives each image's distance of the guest from its start in Å, and its energy in eV. Of the other bands, an unfinished one was usually stopped as too high, so its top is no saddle, and one to no well ends under 0.05 eV below its top. band's_warnings are the program's own codes. estimated_change_at_a_relaxed_volume_eV comes from the pressures and the bulk modulus, and isn't included in any value.", "lab_check": "This missed its check. It rests on three loose measurements of Cu's activation energy, with a mark of 25% on average. The last probably includes the energy of solution, and our mean top over the element is 58% under it. We found no value that we could use for amorphous Ta–N, Ta–Si–N, Ti–Si–N, W–N or a carbide. In 32 scored cases in metallic glasses the same barrier was on average 53% off, and too low in all. So these single hops' barriers and rates shouldn't be taken for those of long-range diffusion. No solution energy was checked.", "known_errors": "Sites differ, so in nitrides and carbides a case's mean solution energy has a standard error of about 0.24 eV (34% of its typical size), and its mean barrier one of 0.23 eV (18%). In other hosts those are 0.16 eV (26%) and 0.18 eV (16%). A missed path leaves a barrier too high, and a missed site leaves a solution energy too high and usually its barrier too low. A settling of the glass that no run exposed counts as binding, and leaves a solution energy too low. The later rounds of the search lowered the first round's top by over 0.1 eV in 161 of 791 voids. In 5% of hops the motion across the top is chiefly the host's, so the barrier of the guest's own step may differ. In 15 cases, a search twice as hard from another seed moved 90 solution energies by a mean of 0.24 eV (31% of their mean size): 22 down and 14 up by over 0.1 eV, and at worst by 2.0. It moved 88 barriers by a mean of 0.29 eV (22% of their mean size): 22 down and 24 up by over 0.1 eV, and at worst by 2.5. It moved those 15 cases' mean barriers by a mean of 0.16 eV (12% of their mean size). Going from the one k-point to the mesh moved 1309 barriers of voids and vacancies by a mean of 0.05 eV (5% of their mean size), and a 3×3×3 mesh then moved 16 voids' barriers by a mean of 0.02 eV (1% of their mean size). VASP's r²SCAN, on the same structures, differed from 23 barriers by a mean of 0.005 eV (0.5% of their mean size). The test of a top's order left 13 voids' barriers unchanged, 12 of them in metallic glasses. Three more, in trial cells of nitrides, gave no comparison, as the repeat found a lower start. No larger cell was tried.", "the_host": {"cells": "3 periodic cells with no surface, chosen from four or five for a low energy and no strong Bragg peak, though so small a cell can be partly ordered or demixed. Learned potentials quenched them from the melt (NEP89, under 1 GPa, at about 500 K/ps; PET-MAD-S 1.6 at about 200 K/ps), with springs to keep hot anions from pairing. The learned PET-MAD-S 1.6 annealed each briefly and kept whichever of 320 or more local disturbances, swaps of unlike atoms among them, lowered it, and r²SCAN relaxed it to about zero stress. Such a glass can still settle further, and a deposited film can be more porous, less pure or crystalline.", "atoms_in_a_cell": {"N": 56, "Si": 16, "Ta": 40}, "in_r²SCAN_without_spin": {"density_g_cm3": 10.23, "one_cell's_rough_bulk_modulus_GPa": 190, "states_at_the_Fermi_level_per_eV_and_atom": 0.2}}, "over_the_voids": {"solution_energy_eV": {"count": 6, "mean": {"r²SCAN": 0.03, "PBEsol": -0.15, "RPBE": 0.1}, "r²SCAN's_range": [-0.65, 0.7], "r²SCAN's_standard_error": 0.18, "methods'_agreement_beyond_0.05_eV": {"on_each_member's_sign": {"agree": 3, "disagree": 2, "too_close_to_tell": 1}, "on_each_pair's_order": {"agree": 14, "disagree": 0, "too_close_to_tell": 1}}}, "barrier_eV": {"count": 6, "mean": {"r²SCAN": 1.4, "PBEsol": 1.36, "RPBE": 1.36}, "r²SCAN's_range": [1.15, 1.61], "r²SCAN's_standard_error": 0.07, "methods'_agreement_beyond_0.05_eV": {"on_each_member's_sign": {"agree": 6, "disagree": 0}, "on_each_pair's_order": {"agree": 7, "disagree": 3, "too_close_to_tell": 5}}}, "top_over_the_element_eV": {"count": 6, "mean": {"r²SCAN": 1.42, "PBEsol": 1.21, "RPBE": 1.46}, "r²SCAN's_range": [0.95, 2.07], "r²SCAN's_standard_error": 0.15, "methods'_agreement_beyond_0.05_eV": {"on_each_member's_sign": {"agree": 6, "disagree": 0}, "on_each_pair's_order": {"agree": 10, "disagree": 4, "too_close_to_tell": 1}}}}, "voids": [{"cell": 1, "solution_energy_eV": {"PBEsol": -0.34, "RPBE": -0.02}, "barrier_eV": {"r²SCAN": 1.59, "PBEsol": 1.69, "RPBE": 1.53}, "top_over_the_element_eV": {"r²SCAN": 1.36, "PBEsol": 1.35, "RPBE": 1.51}, "end_over_start_eV": {"r²SCAN": 1.08, "PBEsol": 1.18, "RPBE": 1.02}, "log10_of_the_hop's_rate_per_s": {"100 °C": {"r²SCAN": -8.6, "PBEsol": -10.0, "RPBE": -7.8, "spread": 2.2}, "400 °C": {"r²SCAN": 1.2, "PBEsol": 0.5, "RPBE": 1.7, "spread": 1.2}}, "in_r²SCAN": {"start's_distance_from_the_void_Å": 1.7, "at_the_start": {"neighbours": {"N": {"count": 2, "shortest_Å": 1.41, "mean_Å": 1.42}, "Ta": {"count": 3, "shortest_Å": 2.18, "mean_Å": 2.49}}, "charge_e": 1.3, "volume_Å³": 5.2, "moment_μB": 0.0, "atoms_near": "N 1.32 -0.50 0.01; N -1.29 -0.45 0.38; Ta -1.09 1.77 -0.66; Ta -1.74 -0.75 -1.80; Ta 2.19 1.06 -1.13; N 1.71 1.86 0.92; Si 1.64 -2.18 0.09; N 0.24 -2.92 0.83; Ta 2.53 0.08 1.76; N 0.88 2.66 -1.47; N -0.79 2.78 1.37; N -1.18 1.40 -2.67; Ta -1.88 -2.68 0.11; Ta -3.17 0.17 1.09; N -0.12 -1.72 -2.90; Ta 0.60 1.97 2.71; N -0.60 0.54 3.41; N 1.57 0.62 -3.15"}, "host_atoms_displaced_over_1_Å_at_the_start": {"N": 4}, "rise_in_the_cell's_pressure_on_insertion_GPa": -0.95, "estimated_change_at_a_relaxed_volume_eV": {"solution_energy": 0.01, "barrier": 0.0}, "at_the_top": {"neighbours": {"N": {"count": 2, "shortest_Å": 1.31, "mean_Å": 1.34}, "Si": {"count": 1, "shortest_Å": 2.33, "mean_Å": 2.33}, "Ta": {"count": 1, "shortest_Å": 2.54, "mean_Å": 2.54}}, "charge_e": 2.17, "volume_Å³": 2.8, "moment_μB": 0.0, "atoms_near": "N -1.26 0.33 0.16; N 1.07 -0.84 -0.06; N 0.63 1.35 -1.71; Si 1.88 0.18 -1.36; Ta -1.96 -1.23 -1.05; Si 1.31 -2.44 0.63; Ta -2.57 1.89 0.14; Ta -1.17 0.81 -2.92; N -0.04 2.29 2.32; Si -2.23 -0.49 2.53; N 3.18 1.08 -0.76; N 2.72 0.43 2.13; N -0.76 -0.87 3.28; N -3.04 -1.28 1.15; N 2.25 -0.97 -2.54; N -0.81 -2.48 -2.38"}, "moving_most_across_the_top": "the guest", "at_the_end": {"neighbours": {"N": {"count": 2, "shortest_Å": 1.4, "mean_Å": 1.42}, "Ta": {"count": 2, "shortest_Å": 2.21, "mean_Å": 2.59}}, "charge_e": 1.35, "volume_Å³": 6.4, "moment_μB": 0.0}, "jump_Å": 2.58, "neighbours_left_behind": 3, "other_atoms_that_moved_over_1_Å": ["Ta 1.2"], "band": [[0.0, 0.0], [0.8, 0.7], [1.3, 0.81], [1.5, 0.81], [1.6, 0.55], [1.6, 0.82], [1.7, 0.78], [2.2, 1.56], [2.7, 1.32], [2.7, 1.13], [2.6, 1.01]], "other_bands'_tops_eV": ["1.73", "1.73 (unfinished)", "1.89 (unfinished)", "2.10 (unfinished)", "2.15 (unfinished)"], "moved_with_spin": false, "rise_in_the_cell's_pressure_from_start_to_top_GPa": 0.57}}, {"cell": 1, "solution_energy_eV": {"r²SCAN": 0.07, "PBEsol": -0.08, "RPBE": 0.14}, "barrier_eV": {"r²SCAN": 1.31, "PBEsol": 0.92, "RPBE": 1.42}, "top_over_the_element_eV": {"r²SCAN": 1.38, "PBEsol": 0.84, "RPBE": 1.57}, "end_over_start_eV": {"r²SCAN": 0.62, "PBEsol": 0.61, "RPBE": 0.79}, "log10_of_the_hop's_rate_per_s": {"100 °C": {"r²SCAN": -4.8, "PBEsol": 0.5, "RPBE": -6.3, "spread": 6.8}, "400 °C": {"r²SCAN": 3.4, "PBEsol": 6.3, "RPBE": 2.5, "spread": 3.8}}, "in_r²SCAN": {"start's_distance_from_the_void_Å": 1.8, "at_the_start": {"neighbours": {"N": {"count": 1, "shortest_Å": 1.46, "mean_Å": 1.46}, "Si": {"count": 1, "shortest_Å": 2.1, "mean_Å": 2.1}, "Ta": {"count": 3, "shortest_Å": 2.25, "mean_Å": 2.3}}, "charge_e": -0.24, "volume_Å³": 9.3, "moment_μB": 0.0, "atoms_near": "N -0.72 -0.99 0.80; Si 0.79 0.21 -1.93; Ta -0.64 0.88 1.97; Ta 1.74 1.53 0.18; Ta -1.36 1.63 -0.95; Si -2.33 -1.20 -0.04; N 0.47 2.18 -1.55; N 1.41 -1.54 -1.82; N 2.83 -0.22 0.75; N -1.68 -2.12 -1.36; N -2.98 0.36 -0.56; N 0.97 1.96 2.13; N -1.58 2.42 1.02; Ta -0.02 -2.00 2.63; Ta -0.06 -2.83 -2.21; N -1.23 -0.66 3.31"}, "host_atoms_displaced_over_1_Å_at_the_start": {}, "rise_in_the_cell's_pressure_on_insertion_GPa": 0.22, "estimated_change_at_a_relaxed_volume_eV": {"solution_energy": -0.01, "barrier": -0.02}, "at_the_top": {"neighbours": {"N": {"count": 3, "shortest_Å": 1.5, "mean_Å": 1.53}, "Si": {"count": 1, "shortest_Å": 2.16, "mean_Å": 2.16}, "Ta": {"count": 3, "shortest_Å": 2.47, "mean_Å": 2.64}}, "charge_e": 1.66, "volume_Å³": 4.4, "moment_μB": 0.0, "atoms_near": "N -0.21 -0.96 1.13; N -0.94 0.16 -1.21; N -0.04 1.42 0.65; Si -1.73 1.30 -0.09; Ta 0.87 -0.50 -2.26; Si -1.89 -1.22 1.48; Ta 1.48 -2.18 0.62; Ta 0.93 0.27 2.56; N -2.72 0.18 0.89; N 2.70 -0.71 1.34; N 2.37 0.78 -1.95; N 2.01 -2.01 -1.49; N -0.79 -1.99 -2.67; Ta -2.35 -0.68 -2.57"}, "moving_most_across_the_top": "N, 1.6 Å from the guest", "at_the_end": {"neighbours": {"N": {"count": 2, "shortest_Å": 1.42, "mean_Å": 1.42}, "Ta": {"count": 2, "shortest_Å": 2.29, "mean_Å": 2.36}}, "charge_e": 1.3, "volume_Å³": 5.7, "moment_μB": 0.0}, "jump_Å": 3.01, "neighbours_left_behind": 5, "other_atoms_that_moved_over_1_Å": ["N 1.0"], "band": [[0.0, 0.0], [0.3, 0.77], [1.3, 0.7], [1.4, 0.78], [1.5, 0.62], [1.4, 0.55], [2.1, 0.68], [2.6, 0.99], [2.5, 1.3], [2.1, 0.5], [3.0, 0.65]], "band's_warnings": ["neb_end_point"], "other_bands'_tops_eV": ["1.20 (to no well)", "1.41 (unfinished)", "1.52 (unfinished)", "1.70 (unfinished)", "2.29 (unfinished)"], "moved_with_spin": false, "rise_in_the_cell's_pressure_from_start_to_top_GPa": -2.09}}, {"cell": 2, "doubts": ["Some of these results are doubtful; see the notes after them."], "solution_energy_eV": {"r²SCAN": -0.65, "PBEsol": -0.79, "RPBE": -0.48}, "barrier_eV": {"r²SCAN": 1.61, "PBEsol": 1.52, "RPBE": 1.46}, "top_over_the_element_eV": {"r²SCAN": 0.95, "PBEsol": 0.73, "RPBE": 0.97}, "end_over_start_eV": {"r²SCAN": 1.15, "PBEsol": 0.96, "RPBE": 0.94}, "log10_of_the_hop's_rate_per_s": {"100 °C": {"r²SCAN": -8.8, "PBEsol": -7.7, "RPBE": -6.8, "spread": 2.0}, "400 °C": {"r²SCAN": 1.1, "PBEsol": 1.7, "RPBE": 2.2, "spread": 1.1}}, "host_settled_by_eV": {"r²SCAN": 1.11}, "in_r²SCAN": {"start's_distance_from_the_void_Å": 2.1, "at_the_start": {"neighbours": {"N": {"count": 2, "shortest_Å": 1.46, "mean_Å": 1.51}, "Si": {"count": 2, "shortest_Å": 2.24, "mean_Å": 2.29}, "Ta": {"count": 4, "shortest_Å": 2.44, "mean_Å": 2.59}}, "charge_e": null, "moment_μB": 0.0, "atoms_near": "N -0.60 0.59 1.20; N -0.18 0.51 -1.46; Si 1.55 0.92 -1.32; Si -0.44 -1.10 -2.01; Ta 1.02 -0.65 2.12; Ta 1.20 1.89 1.10; Ta 0.84 -2.43 -0.21; Ta -1.87 -0.94 1.89; N 2.71 -0.40 -1.31; N -0.23 -2.56 1.73; N 2.67 0.72 1.86; N 2.45 -1.96 1.24; N -3.32 -0.21 0.68; N -2.11 -1.28 -2.39; Ta -1.09 1.74 2.94"}, "host_atoms_displaced_over_1_Å_at_the_start": {"N": 3}, "rise_in_the_cell's_pressure_on_insertion_GPa": -0.02, "estimated_change_at_a_relaxed_volume_eV": {"solution_energy": 0.0, "barrier": 0.0}, "at_the_top": {"neighbours": {"N": {"count": 2, "shortest_Å": 1.43, "mean_Å": 1.45}, "Si": {"count": 1, "shortest_Å": 2.27, "mean_Å": 2.27}, "Ta": {"count": 1, "shortest_Å": 2.31, "mean_Å": 2.31}}, "charge_e": 1.64, "volume_Å³": 4.3, "moment_μB": 0.0, "atoms_near": "N -0.15 -0.52 1.33; N 0.27 -0.56 -1.34; N -1.13 1.77 -0.82; Si 2.02 -0.29 -1.00; Ta 1.71 0.82 1.32; Si 0.06 -2.26 -1.65; Ta 0.09 1.12 -2.82; Si -2.04 2.34 0.54; Ta 1.49 -1.80 2.15; N -2.84 -1.42 0.93; Ta -0.59 0.55 3.22; N -1.70 1.87 2.16; Ta -1.43 -2.18 2.13"}, "moving_most_across_the_top": "N, 2.3 Å from the guest", "at_the_end": {"neighbours": {"N": {"count": 2, "shortest_Å": 1.49, "mean_Å": 1.52}, "Si": {"count": 1, "shortest_Å": 2.31, "mean_Å": 2.31}, "Ta": {"count": 3, "shortest_Å": 2.35, "mean_Å": 2.49}}, "charge_e": 0.94, "volume_Å³": 6.1, "moment_μB": 0.0, "cell's_moment_μB": 0.5}, "jump_Å": 2.3, "neighbours_left_behind": 5, "other_atoms_that_moved_over_1_Å": [], "band": [[0.0, 0.0], [0.3, 0.36], [0.8, 1.02], [1.3, 1.61], [1.6, 0.8], [1.6, 0.66], [1.7, 0.84], [2.0, 1.35], [2.3, 1.23]], "band's_warnings": ["neb_end_point"], "other_bands'_tops_eV": ["1.61", "2.21 (unfinished)", "2.50 (unfinished)", "3.09 (unfinished)"], "moved_with_spin": false, "rise_in_the_cell's_pressure_from_start_to_top_GPa": 0.03}, "notes_on_the_results": {"doubts": ["The host settled by 1.1 eV around this guest, so its cell is no longer quite the one that other guests met."]}}, {"cell": 2, "solution_energy_eV": {"r²SCAN": 0.1, "PBEsol": -0.19, "RPBE": 0.09}, "barrier_eV": {"r²SCAN": 1.36, "PBEsol": 1.48, "RPBE": 1.31}, "top_over_the_element_eV": {"r²SCAN": 1.46, "PBEsol": 1.29, "RPBE": 1.4}, "end_over_start_eV": {"r²SCAN": 1.16, "PBEsol": 1.14, "RPBE": 1.12}, "log10_of_the_hop's_rate_per_s": {"100 °C": {"r²SCAN": -5.5, "PBEsol": -7.1, "RPBE": -4.8, "spread": 2.3}, "400 °C": {"r²SCAN": 3.0, "PBEsol": 2.1, "RPBE": 3.3, "spread": 1.2}}, "host_settled_in_another_run_by_eV": {"r²SCAN": 0.96}, "in_r²SCAN": {"start's_distance_from_the_void_Å": 2.1, "at_the_start": {"neighbours": {"N": {"count": 2, "shortest_Å": 1.46, "mean_Å": 1.5}, "Si": {"count": 1, "shortest_Å": 2.17, "mean_Å": 2.17}, "Ta": {"count": 4, "shortest_Å": 2.43, "mean_Å": 2.59}}, "charge_e": 0.86, "volume_Å³": 6.5, "moment_μB": 0.0, "atoms_near": "N -0.78 -0.99 -0.75; N 0.44 1.16 -0.90; Si 2.09 -0.18 0.56; Ta 0.20 -0.21 2.41; Ta -0.93 2.39 0.12; Ta 0.41 -2.59 0.39; N -0.25 1.78 1.99; Ta -0.69 0.24 -2.62; N -0.75 -1.91 2.04; Si -2.42 -1.32 -1.09; N 1.09 -1.08 -2.72; N -1.97 1.64 -1.79; Ta 2.13 0.91 -2.26; N 2.75 1.46 0.89; N 2.43 -0.60 2.23; Ta 2.77 -1.64 -1.27"}, "host_atoms_displaced_over_1_Å_at_the_start": {}, "rise_in_the_cell's_pressure_on_insertion_GPa": 0.81, "estimated_change_at_a_relaxed_volume_eV": {"solution_energy": -0.03, "barrier": -0.01}, "at_the_top": {"neighbours": {"N": {"count": 2, "shortest_Å": 1.46, "mean_Å": 1.47}, "Ta": {"count": 3, "shortest_Å": 2.22, "mean_Å": 2.55}}, "charge_e": 1.49, "volume_Å³": 3.9, "moment_μB": 0.0, "atoms_near": "N -1.22 0.79 0.14; N 1.08 0.45 0.91; N -0.11 -2.05 0.59; Ta 0.20 -1.47 -1.65; N 1.26 0.57 -1.90; Ta -0.41 1.59 2.01; Ta 2.77 -0.04 -0.62; Si -2.76 0.34 0.75; Si 2.07 -0.69 1.92; Si -1.79 -2.34 0.46; N 2.05 -2.20 -1.04; N -1.66 -2.38 -1.30; N -1.13 2.08 -2.30; Si -0.93 0.53 -3.16; N -2.34 0.84 2.33; Ta 0.87 2.53 -2.17; N -3.19 -1.32 0.72; N -1.19 3.24 0.94"}, "moving_most_across_the_top": "the guest", "at_the_end": {"neighbours": {"N": {"count": 3, "shortest_Å": 1.5, "mean_Å": 1.54}, "Ta": {"count": 4, "shortest_Å": 2.25, "mean_Å": 2.64}}, "charge_e": 1.76, "volume_Å³": 3.1, "moment_μB": 0.0}, "jump_Å": 2.5, "neighbours_left_behind": 4, "other_atoms_that_moved_over_1_Å": ["Ta 1.0"], "band": [[0.0, 0.0], [0.2, 0.13], [0.6, 0.84], [1.0, 0.72], [1.2, 0.36], [1.2, 0.2], [1.2, 0.17], [1.4, 0.46], [1.7, 0.98], [2.1, 1.37], [2.5, 1.16]], "other_bands'_tops_eV": ["1.69 (unfinished)", "1.69 (unfinished)", "2.08 (unfinished)", "2.25 (unfinished)", "2.25 (unfinished)"], "moved_with_spin": false, "rise_in_the_cell's_pressure_from_start_to_top_GPa": 0.22}}, {"cell": 3, "solution_energy_eV": {"r²SCAN": 0.18, "PBEsol": 0.08, "RPBE": 0.25}, "barrier_eV": {"r²SCAN": 1.15, "PBEsol": 1.13, "RPBE": 1.02}, "top_over_the_element_eV": {"r²SCAN": 1.33, "PBEsol": 1.21, "RPBE": 1.27}, "end_over_start_eV": {"r²SCAN": 1.01, "PBEsol": 0.77, "RPBE": 0.89}, "log10_of_the_hop's_rate_per_s": {"100 °C": {"r²SCAN": -2.6, "PBEsol": -2.4, "RPBE": -0.9, "spread": 1.7}, "400 °C": {"r²SCAN": 4.5, "PBEsol": 4.7, "RPBE": 5.5, "spread": 1.0}}, "in_r²SCAN": {"start's_distance_from_the_void_Å": 1.9, "at_the_start": {"neighbours": {"N": {"count": 1, "shortest_Å": 1.48, "mean_Å": 1.48}, "Si": {"count": 2, "shortest_Å": 2.01, "mean_Å": 2.03}, "Ta": {"count": 2, "shortest_Å": 2.31, "mean_Å": 2.34}}, "charge_e": -0.58, "volume_Å³": 11.2, "moment_μB": 0.0, "atoms_near": "N 0.86 0.29 -1.18; Si -1.77 0.94 -0.05; Si -0.02 -0.87 1.85; Ta -1.28 -1.13 -1.56; Ta 1.01 2.13 -0.24; N 0.54 -2.34 -1.36; N 2.03 1.76 1.37; Ta 2.00 -0.85 -2.34; Si 1.18 -3.05 0.15; N 1.17 -0.45 3.08; Ta -2.12 1.04 2.42; N -1.49 0.13 -3.04; N -0.15 3.40 0.76"}, "host_atoms_displaced_over_1_Å_at_the_start": {}, "rise_in_the_cell's_pressure_on_insertion_GPa": 0.14, "estimated_change_at_a_relaxed_volume_eV": {"solution_energy": 0.0, "barrier": -0.04}, "at_the_top": {"neighbours": {"N": {"count": 1, "shortest_Å": 1.4, "mean_Å": 1.4}, "Si": {"count": 1, "shortest_Å": 1.83, "mean_Å": 1.83}, "Ta": {"count": 4, "shortest_Å": 2.21, "mean_Å": 2.5}}, "charge_e": -0.5, "volume_Å³": 10.6, "moment_μB": 0.0, "cell's_moment_μB": 0.4, "atoms_near": "N 1.23 -0.15 -0.65; Si -1.38 -0.02 1.20; Ta 1.49 1.45 0.74; Ta -0.99 -1.96 -0.57; N -1.13 -0.69 -2.05; Ta -2.16 1.06 -1.23; Ta 0.58 0.46 -2.73; N 0.92 -3.01 -0.32; N 0.28 2.64 1.78; Ta 2.48 -1.57 -1.37; N -1.63 2.90 -0.82; Si 0.25 -1.63 3.05; N 2.43 0.96 2.38; N 1.63 3.17 -0.43"}, "moving_most_across_the_top": "the guest", "at_the_end": {"neighbours": {"N": {"count": 1, "shortest_Å": 1.5, "mean_Å": 1.5}, "Si": {"count": 1, "shortest_Å": 2.01, "mean_Å": 2.01}, "Ta": {"count": 5, "shortest_Å": 2.16, "mean_Å": 2.47}}, "charge_e": -0.57, "volume_Å³": 9.7, "moment_μB": 0.0, "cell's_moment_μB": 0.3}, "jump_Å": 2.22, "neighbours_left_behind": 1, "other_atoms_that_moved_over_1_Å": [], "band": [[0.0, 0.0], [0.2, 0.08], [0.5, 0.49], [0.9, 0.99], [1.4, 1.18], [1.9, 1.0], [2.2, 1.06]], "band's_warnings": ["neb_end_point"], "other_bands'_tops_eV": ["1.49", "1.57", "1.68", "2.13", "1.49 (unfinished)", "1.98 (unfinished)"], "moved_with_spin": false, "rise_in_the_cell's_pressure_from_start_to_top_GPa": 1.01}}, {"cell": 3, "solution_energy_eV": {"r²SCAN": 0.7, "PBEsol": 0.42, "RPBE": 0.59}, "barrier_eV": {"r²SCAN": 1.38, "PBEsol": 1.39, "RPBE": 1.44}, "top_over_the_element_eV": {"r²SCAN": 2.07, "PBEsol": 1.82, "RPBE": 2.03}, "end_over_start_eV": {"r²SCAN": 0.56, "PBEsol": 0.78, "RPBE": 0.53}, "log10_of_the_hop's_rate_per_s": {"100 °C": {"r²SCAN": -5.7, "PBEsol": -5.9, "RPBE": -6.5, "spread": 0.8}, "400 °C": {"r²SCAN": 2.8, "PBEsol": 2.7, "RPBE": 2.4, "spread": 0.4}}, "in_r²SCAN": {"start's_distance_from_the_void_Å": 1.8, "at_the_start": {"neighbours": {"N": {"count": 3, "shortest_Å": 1.44, "mean_Å": 1.45}, "Ta": {"count": 2, "shortest_Å": 2.48, "mean_Å": 2.6}}, "charge_e": 2.24, "volume_Å³": 2.0, "moment_μB": 0.0, "atoms_near": "N -0.29 1.36 0.36; N -0.26 -1.08 0.92; N 0.94 -0.36 -1.06; Si 0.09 1.38 2.04; Ta 1.77 -1.31 1.14; Si 0.21 -1.57 -2.07; N 1.68 0.83 1.87; Ta -0.06 2.43 -1.24; Ta -1.99 -2.34 0.43; N -1.13 -2.49 -1.47; N -1.15 0.60 2.94; Ta 2.99 0.83 -1.24; Ta -0.89 -1.43 2.93; N 1.82 2.40 -1.77; N -2.84 -1.28 1.72"}, "host_atoms_displaced_over_1_Å_at_the_start": {"N": 1}, "rise_in_the_cell's_pressure_on_insertion_GPa": 0.73, "estimated_change_at_a_relaxed_volume_eV": {"solution_energy": -0.02, "barrier": 0.01}, "at_the_top": {"neighbours": {"N": {"count": 2, "shortest_Å": 1.56, "mean_Å": 1.72}, "Si": {"count": 1, "shortest_Å": 2.28, "mean_Å": 2.28}, "Ta": {"count": 2, "shortest_Å": 2.22, "mean_Å": 2.25}}, "charge_e": 0.33, "volume_Å³": 9.2, "moment_μB": 0.0, "atoms_near": "N -0.04 1.28 0.88; N 0.97 -1.10 1.17; Ta -0.83 -2.02 0.40; Ta 0.91 1.82 -1.01; Si 1.12 0.47 1.93; Si -1.58 2.14 -0.05; N -2.32 -1.39 -1.03; N -1.61 -1.49 2.02; Si 1.47 -1.83 -1.86; N 0.08 -2.75 -1.34; N 2.70 -1.16 -0.89; Ta -2.44 0.68 -1.91; N 0.18 0.31 3.33; N 2.79 0.60 1.96; Si -0.28 0.38 -3.48; N 2.77 1.68 -1.36; N 0.69 -1.12 -3.28; Ta -1.00 2.06 2.77; N 0.76 1.72 -3.06"}, "moving_most_across_the_top": "the guest", "at_the_end": {"neighbours": {"N": {"count": 1, "shortest_Å": 1.54, "mean_Å": 1.54}, "Si": {"count": 1, "shortest_Å": 2.07, "mean_Å": 2.07}, "Ta": {"count": 4, "shortest_Å": 2.23, "mean_Å": 2.5}}, "charge_e": -0.47, "volume_Å³": 11.8, "moment_μB": 0.0}, "jump_Å": 2.22, "neighbours_left_behind": 3, "other_atoms_that_moved_over_1_Å": ["Ta 1.1"], "band": [[0.0, 0.0], [0.6, 1.04], [0.8, 0.91], [1.0, 1.06], [1.3, 1.39], [2.0, 0.7], [2.2, 0.55]], "other_bands'_tops_eV": ["1.39", "1.90", "1.39 (to no well)", "1.88 (unfinished)", "1.88 (unfinished)"], "moved_with_spin": false, "rise_in_the_cell's_pressure_from_start_to_top_GPa": -0.3}}], "run_times": ["a search for paths on the learned potential PET-MAD-S 1.6 (113 atoms): 5,862 s on 16 vCPUs (AMD EPYC).", "r²SCAN relaxations and elastic bands in our DFT code, for a guest in a void, 6 runs (113 atoms): 1,836 to 3,944 s each on 16 vCPUs (AMD EPYC 9755, Intel Xeon, Intel Xeon 6975P-C, Intel Xeon Platinum 8488C).", "searches for saddles and their ends with a learned potential, and not DFT, 7 runs (113 atoms): 116 to 243 s each on one shared H100.", "r²SCAN relaxations and elastic bands in our DFT code, for a guest in a void, 8 runs (113 atoms): 48 to 179 s each on one H100.", "searches for lower electronic states, and single points in r²SCAN, PBEsol and RPBE, in our DFT code, 9 runs (112 to 113 atoms): 43 to 154 s each on one H100.", "a search for paths on the learned potential PET-MAD-S 1.6 (113 atoms): 2,255 s on 4 vCPUs (AMD EPYC).", "r²SCAN relaxation of an element's crystal in our DFT code (12 atoms): 8 s on 8 vCPUs (AMD EPYC).", "PBEsol relaxation of an element's crystal in our DFT code (12 atoms): 7 s on 8 vCPUs (AMD EPYC).", "RPBE relaxation of an element's crystal in our DFT code (12 atoms): 7 s on 8 vCPUs (AMD EPYC).", "searches for lower electronic states, and single points in r²SCAN, PBEsol and RPBE, in our DFT code, 2 runs (112 atoms): 42 to 57 s each on one H200."]}